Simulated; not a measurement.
{"title": "I* + H* → HI(g), at neighbouring atoms of two dimers in one row (Si–I and Si–H) on otherwise H-covered Si(001)-2×1", "sort": "recombinative desorption", "process": "epitaxy on Si from the vapour, or its doping, pretreatment or contamination", "equation": "I* + H* → HI(g)", "surface": "H-covered Si(001)-2×1: rows of dimers, eight to a cell. Each dangling bond bears H, except at the reacting site. The site is neighbouring atoms of two dimers in one row (Si and Si), of which the first bears I and the second H. In the equation, * marks a group on the surface.", "series": [{"series": "recombinative desorption, as the reaction changes (crystal: Si; face: (001)-2×1; cover of the other sites: H; site: neighbouring atoms of two dimers in one row)", "what_changes": "the reaction", "here": "I* + H* → HI(g), at neighbouring atoms of two dimers in one row (Si–I and Si–H)"}, {"series": "recombinative desorption, as the site changes (reaction: I* + H* → HI(g); crystal: Si; face: (001)-2×1; cover of the other sites: H)", "what_changes": "the site", "here": "at neighbouring atoms of two dimers in one row (Si–I and Si–H)"}, {"series": "recombinative desorption, as the cover of the other sites changes (reaction: I* + H* → HI(g); crystal: Si; face: (001)-2×1; at neighbouring atoms of two dimers in one row (Si–I and Si–H))", "what_changes": "the cover of the other sites", "here": "H"}, {"series": "recombinative desorption, as the crystal changes (reaction: I* + H* → HI(g); face: (001)-2×1; cover of the other sites: H; site: neighbouring atoms of two dimers in one row)", "what_changes": "the crystal", "here": "Si, at neighbouring atoms of two dimers in one row (Si–I and Si–H)"}, {"series": "recombinative desorption, as the site's atoms change (reaction: I* + H* → HI(g); crystal: Si; face: (001)-2×1; cover of the other sites: H; site: neighbouring atoms of two dimers in one row)", "what_changes": "the site's atoms", "here": "at neighbouring atoms of two dimers in one row (Si–I and Si–H)"}], "method": {"slab": "The slab has 7 atomic layers, and was built at the bulk's r²SCAN+rVV10 lattice constants. Its lowest two layers are held, as is the underside's ending of H. The top's reconstruction and cover were chosen, and weren't tested against others. For this record DFT relaxed all but the 64 held atoms of the slab's 160 (Si₁₁₂H₄₇I), in a periodic cell of 15.37 by 15.37 Å at 90° (2.36 nm²) that is 25 Å high. Any DFT that went into making the slab beforehand, as for its lattice constants, was done in our DFT code, another plane-wave PAW code.", "dft": "Plane-wave PAW DFT in VASP 6.6.1, with a cutoff of 500 eV, the single k-point (0.25, 0.25), Gaussian smearing of 0.02 eV and a dipole correction. Each gas is one molecule in a box, at the same cutoff. The PAW datasets are VASP's H_GW, I and Si, whose projectors are applied in real space on slabs. Structures were converged on r²SCAN+rVV10's own forces, to 0.03 eV/Å unless a doubt says otherwise, by our optimiser, in which a learned potential only chooses the next point, or for some of this step's minima by a preconditioned L-BFGS on DFT's forces alone. Each energy is then a single point from a fresh start, with its total moment held at a whole number. Where a closed shell on a slab had orbitals that polarise easily, or a narrow gap, a start with opposed moments was tried too, and a triplet if that won, if the gap was narrow or, in r²SCAN+rVV10, if one atom had filled and empty levels close together. A molecule with a small gap was tried at other total moments. Other methods began from r²SCAN+rVV10's moments, and on a slab kept an open shell's total. The lowest state is given, and that search can miss a lower one. The values in HSE06-D3(BJ), rev-vdW-DF2 and RPBE are such single points on r²SCAN+rVV10's structures, and not those methods' own minima or saddles. RPBE has no dispersion term, so can put a state that dispersion binds, as it does a large adsorbed molecule, far too high. Short launches in RPBE start each run, seed its spins, and print the charges of r²SCAN+rVV10's orbitals, which they then hold still. Their energies and forces, of which VASP can warn, aren't used.", "search": "Paths were searched with the potential PET-MAD (PET-MAD-S 1.6, learned from r²SCAN without spin), with D3(BJ) added. From 1 choice of reacting atoms it relaxed 240 poses with the bonds half made, tried to climb from 1 of them to saddles, and drove the bonds from 30 other starts, and found 30 paths, repeats included. One of the lowest paths was then tried in DFT. A lower path, or another reaction altogether, may exist.", "zero_point_terms": "They are harmonic, from the vibrations of 11 atoms at and around the reacting bonds, with all the others held. Each is for r²SCAN+rVV10's own states, and needn't suit a method whose value is between others. DFT's are from central differences of 0.03 Å, which soften the turning of an X–H, so that a free H₂'s or HF's reads up to about 200i cm⁻¹. "}, "known_errors": ["This sort of step missed our check against measurements. Against 6 measured barriers to the desorption of H₂ from Si, Ge and diamond, and of HCl and HBr from Ge, with zero-point terms added and the lowest of our mechanisms for each, r²SCAN+rVV10 was off by 0.33 eV on average (15% of their mean size), and too high in 4. On the same structures the error was 0.34 eV (15%) in HSE06-D3(BJ), 0.43 eV (19%) in rev-vdW-DF2, 0.49 eV (21%) in RPBE. Of 8 differences over 0.3 eV between those cases, r²SCAN+rVV10 had the right sign in 8, and was off by 0.63 eV (39%) on average. Most of the references rest on desorption peaks with an assumed prefactor, and are uncertain by about 15%. The largest misses, on diamond, are each for one mechanism. These checks, and any counts of repeated searches, are from calculations in our DFT code, another code. On our DFT code's structures for 81 cases, VASP's barriers and energies differed from that code's by a mean 0.016 eV in r²SCAN+rVV10 (1.4% of their mean size), by 0.009 eV or less in HSE06-D3(BJ) and RPBE (under 1%), and by 0.031 eV in rev-vdW-DF2 (3%). In the 38 quickest of 64 cases that were repeated whole, r²SCAN+rVV10's values differed by a median 0.013 eV (1%). But three of those searches ended with another path or site, and had values up to fourfold, or 1.5 eV, apart.", "In 94 random steps of this kind, a second search with two to four times the tries found a path more than 0.1 eV lower, or one with no barrier, in 6, where barriers averaged 1.0 eV. Six slower ones hadn't ended, and neither search can find a mechanism that wasn't among its routes.", "In our DFT code, a finer k-mesh moved barriers and reaction energies by under 0.01 eV on average (under 1%), and by 0.17 eV at most.", "Energies are electronic ones, extrapolated to no smearing, with no zero-point, thermal or entropy terms and no spin–orbit coupling. They hold for this slab and coverage, and the slab's size wasn't varied for this case."], "reacting_bonds": {"site_and_mechanism": "the two groups join and leave", "bonds_to_form": ["I159–H160"], "bonds_to_break": ["Si15–H160"], "bonds_free_to_break_or_stay": ["Si11–I159"]}, "outcome": "No saddle was found. The atoms were dragged into the product's bonding, and fell out of it when they were let go. So as far as it was followed, the step needs only the rise to the products apart. The rest of the way to the gas wasn't calculated.", "values": [{"quantity": "rise with no saddle", "definition": "The energy of the products apart less that of the surface before the step. r²SCAN+rVV10 found no saddle on the way. The other methods didn't test for one.", "eV": {"r²SCAN+rVV10": 3.27, "HSE06-D3(BJ)": 3.37, "rev-vdW-DF2": 3.24, "RPBE": 2.77}, "agreement": "The slab's 3 methods with dispersion span 0.13 eV, or 4% of r²SCAN+rVV10's value.", "zero_point_term_to_add_eV": {"r²SCAN+rVV10": -0.09}}, {"quantity": "reaction energy", "definition": "The energy of the products apart less that of the surface before the step. It's negative where the step releases energy. The surface after is the lowest of 3 relaxed forms.", "eV": {"r²SCAN+rVV10": 3.27, "HSE06-D3(BJ)": 3.37, "rev-vdW-DF2": 3.24, "RPBE": 2.77}, "agreement": "The slab's 3 methods with dispersion agree on the sign, and span 0.13 eV, or 4% of r²SCAN+rVV10's value. RPBE, without dispersion, has the same sign as r²SCAN+rVV10.", "zero_point_term_to_add_eV": {"r²SCAN+rVV10": -0.09}}], "notes": ["HSE06-D3(BJ)'s exact exchange is on VASP's coarser grid (PRECFOCK = Fast). "], "states": {"about": "All of these are r²SCAN+rVV10's, unless a key names another method. An atom's number is its place in the cell, and a bonded neighbour is any atom within about 1.3 times the sum of the covalent radii, which at a saddle can be a mere contact. Energies count from the surface before the step, with any arriving gas far away. Stiff vibrations are the harmonic ones above 1300 cm⁻¹, of the atoms around the reacting bonds alone. An atom's moment is that within its Voronoi cell. A slab's gap and edges are those of the whole thin slab at its k-points, surface states and underside included, so they aren't the material's own. Those points omit Γ, so they can overstate even the slab's gap, and serve only to compare states. Where a molecule has no bound empty level, its LUMO is a state of its box. The dipole is the whole cell's, and is positive where its positive end is on top. Bader's charges are left out where their basins were doubtful, and on a slab with covalent bonds between like atoms, where their signs can mislead. Hirshfeld's are on another scale, and are usually several times smaller. ", "in_order": [{"state": "the surface before the step", "is": "a minimum", "energy_eV": 0.0, "lengths_Å": {"I159–H160": 3.94, "Si15–H160": 1.49, "Si11–I159": 2.48}, "stiff_vibrations_per_cm": [2158, 2164, 2166], "bonded_neighbours_Å": {"Si11": "Si27 2.35, Si23 2.35, Si12 2.41, I159 2.48", "Si15": "H160 1.49, Si27 2.35, Si31 2.36, Si16 2.41", "I159": "Si11 2.48", "H160": "Si15 1.49"}, "hirshfeld_charges_e": {"Si11": 0.05, "Si15": 0.07, "I159": -0.06, "H160": -0.07}, "gap_eV": {"r²SCAN+rVV10": 1.96, "HSE06-D3(BJ)": 2.4}, "band_edges_from_the_vacuum_eV": {"r²SCAN+rVV10": {"highest_filled": -5.47, "lowest_empty": -3.51}, "HSE06-D3(BJ)": {"highest_filled": -5.72, "lowest_empty": -3.32}}, "dipole_e_Å": 0.08}, {"state": "the path's start", "is": "a minimum", "energy_eV": 0.0, "lengths_Å": {"I159–H160": 3.96, "Si15–H160": 1.49, "Si11–I159": 2.48}}, {"state": "the path's end", "is": "no minimum, but the point to which the atoms were dragged", "energy_eV": 3.12, "lengths_Å": {"I159–H160": 1.61, "Si15–H160": 3.87, "Si11–I159": 4.08}}, {"state": "the surface after the step", "is": "a minimum", "stiff_vibrations_per_cm": [2157, 2159], "bonded_neighbours_Å": {"Si11": "Si27 2.34, Si23 2.34, Si12 2.40", "Si15": "Si27 2.34, Si31 2.34, Si16 2.40"}, "hirshfeld_charges_e": {"Si11": 0.01, "Si15": 0.01}, "moments_muB": {"cell": 0.0, "Si15": -0.64, "Si11": 0.64}, "gap_eV": {"r²SCAN+rVV10": 1.26, "HSE06-D3(BJ)": 1.59}, "band_edges_from_the_vacuum_eV": {"r²SCAN+rVV10": {"highest_filled": -5.15, "lowest_empty": -3.89}, "HSE06-D3(BJ)": {"highest_filled": -5.32, "lowest_empty": -3.74}}, "dipole_e_Å": 0.19}, {"state": "the leaving gas", "is": "a molecule of HI", "lengths_Å": {"I159–H160": 1.61}, "stiff_vibrations_per_cm": [2343], "bonded_neighbours_Å": {"I159": "H160 1.61", "H160": "I159 1.61"}, "hirshfeld_charges_e": {"I159": -0.04, "H160": 0.04}, "homo_lumo_gap_eV": {"r²SCAN+rVV10": 5.61, "HSE06-D3(BJ)": 6.2}}]}, "structures": {"about": "Positions in Å of the reacting groups and the atoms that hold them, with the vacuum along +z. The slab is periodic in its plane, so two bonded atoms may be printed a cell apart. The minima and saddles are r²SCAN+rVV10's.", "the path's start": "Si11 8.41 7.68 14.93; Si12 10.82 7.69 14.98; Si15 8.40 11.53 14.98; Si16 10.81 11.53 14.98; Si23 7.79 5.75 13.74; Si27 7.79 9.62 13.74; Si31 7.80 13.45 13.76; I159 7.45 7.67 17.22; H160 7.86 11.52 16.37", "the surface after the step": "Si11 8.42 7.68 14.92; Si12 10.82 7.68 14.98; Si15 8.42 11.54 14.92; Si16 10.82 11.54 14.98; Si23 7.79 5.75 13.75; Si27 7.77 9.61 13.78; Si31 7.79 13.46 13.75"}, "run_times": ["relaxations with the learned potential PET-MAD and D3(BJ) (160 atoms): 34 s on 8 vCPUs (AMD EPYC).", "search for the step's paths with the learned potential PET-MAD and D3(BJ), 2 runs (160 atoms): 445 to 1,492 s each on 16 vCPUs (AMD EPYC, Intel Xeon).", "r²SCAN+rVV10 relaxation in VASP, with the learned potential PET-MAD choosing the steps, 6 runs (158 to 160 atoms): 1,056 to 3,690 s each on 32 vCPUs (AMD EPYC, Intel Xeon).", "r²SCAN+rVV10 single point in VASP, after a rough start in RPBE, 10 runs (158 to 160 atoms): 504 to 4,083 s each on 32 vCPUs (AMD EPYC, Intel Xeon).", "r²SCAN+rVV10 search for saddles and their ends in VASP, with the learned potential PET-MAD choosing the steps, 2 runs (160 atoms): 39,936 to 86,881 s each on 32 vCPUs (AMD EPYC).", "search for the lowest product with the learned potential PET-MAD and D3(BJ) (160 atoms): 113 s on 16 vCPUs (AMD EPYC).", "r²SCAN+rVV10 relaxation of a molecule in VASP, with the learned potential PET-MAD choosing the steps (2 atoms): 89 s on 8 vCPUs (AMD EPYC).", "r²SCAN+rVV10 single point of a molecule in VASP, after a rough start in RPBE, 2 runs (2 atoms): 76 to 93 s each on 8 vCPUs (AMD EPYC, Intel Xeon).", "rev-vdW-DF2 single point of a molecule in VASP, after a rough start in RPBE, 2 runs (2 atoms): 41 to 67 s each on 8 vCPUs (AMD EPYC, Intel Xeon).", "RPBE single point of a molecule in VASP, after a rough start in RPBE, 2 runs (2 atoms): 17 to 21 s each on 8 vCPUs (AMD EPYC, Intel Xeon).", "HSE06-D3(BJ) single point of a molecule in VASP, after a rough start in RPBE, 2 runs (2 atoms): 27 to 40 s each on 8 vCPUs (AMD EPYC, Intel Xeon).", "rev-vdW-DF2 single point in VASP, after a rough start in RPBE, 3 runs (158 to 160 atoms): 416 to 668 s each on 16 vCPUs (AMD EPYC, Intel Xeon).", "RPBE single point in VASP, after a rough start in RPBE, 3 runs (158 to 160 atoms): 265 to 571 s each on 16 vCPUs (AMD EPYC, Intel Xeon).", "HSE06-D3(BJ) single point in VASP, after a rough start in RPBE, 3 runs (158 to 160 atoms): 2,947 to 20,697 s each on 32 vCPUs (AMD EPYC).", "r²SCAN+rVV10 force constants by finite differences in VASP, 3 runs (158 to 160 atoms): 10,296 to 17,123 s each on 32 vCPUs (AMD EPYC).", "r²SCAN+rVV10 force constants by finite differences in VASP, 2 runs (2 atoms): 297 to 399 s each on 8 vCPUs (AMD EPYC, Intel Xeon).", "r²SCAN+rVV10 relaxation in VASP, by a preconditioned L-BFGS (158 atoms): 2,616 s on 32 vCPUs (Intel Xeon).", "r²SCAN+rVV10 relaxation of a molecule in VASP, by a preconditioned L-BFGS (2 atoms): 82 s on 8 vCPUs (AMD EPYC)."]}